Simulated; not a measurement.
{"formula": "GaRuF6", "space_group": "R-3", "property": "surface energy and band edges", "of": {"face": "(1 0 -1 4)", "termination": "F, with F at 0.08 Å and GaRuF2 at 0.99 Å beneath it as cut"}, "method": {"name": "r²SCAN on a slab, with HSE06 for the band edges that are marked so", "program": "dft", "known_error": "Magnets with a gap are untested, and on ten faces of other crystals ionisation energies were on average 0.8 eV too low in r²SCAN and 0.4 eV off in HSE06, and up to 1.7 and 1.1 too low."}, "notes": ["The slab was started in the crystal's magnetic order, and no other was tried at the face.", "The band edges are the crystal's own, and leave out the face's states in the gap.", "The moments are sizes, for each element's outermost atoms, however deep those lie. Each is within a sphere whose radius is about 0.4 of its atom's shortest bond, so a change in that bond at the face changes the value by that alone.", "The cut breaks 5.6 Ga–F (1.89 Å) and 5.6 Ru–F (2.00 Å) bonds per nm², for the two new faces together.", "The slab's atoms weren't shaken in DFT, so any distortion that orders the orbitals at the face may have been missed. In our tests with a U on six faces whose ions have a choice of orbitals, shaking lowered two surface energies, by 12 and 23%.", "The slab is bare and stoichiometric. A learned potential (PET-OMat) chose its cut and starting positions, from which r²SCAN relaxed it, with its middle held. A reconstruction may have been missed.", "The remaining notes are on the crystal's structure and ground state.", "r²SCAN can choose the wrong magnetic order, or give one to a crystal that really has none."], "caution": "The crystal's structure or ground state is in some doubt; see the notes after the results.", "values": {"surface_energy_J_per_m2": 0.77, "ionisation_energy_eV": 7.1, "electron_affinity_eV": 6.22, "ionisation_energy_hse06_eV": 8.38, "electron_affinity_hse06_eV": 5.58, "gap_at_face_eV": 0.76, "empty_surface_states_below_conduction_bottom_eV": 0.12, "tensile_surface_stress_averaged_over_directions_N_per_m": 0.2, "outer_atoms_move_out_from_slab_middle_A": {"F": 0.26}, "moment_within_spheres_of_topmost_atoms_μB": {"Ru": 1.62}, "their_moment_within_spheres_in_the_crystal_μB": {"Ru": 0.66}}, "structure": {"cell": {"a": 4.955, "c": 13.423}, "sites": [["Ga", "3a", 0, 0, 0], ["Ru", "3b", 0, 0, 0.5], ["F", "18f", 0.0107, 0.3638, 0.7474]], "relaxed_in": "r²SCAN", "starting_structure": "a calculated one from the Alexandria database", "slab": {"atoms": 48, "thickness_A": 15.9, "surface_cell": {"a": 4.95, "b": 7.26, "gamma": 90.0}}}, "ground_state": {"method": "r²SCAN", "program": "dft", "energy_above_hull_meV_per_atom": 30, "magnetic_order": "ferromagnetic", "kind_of_order_is_decided_in_this_method": false}, "notes_on_the_results": {"notes": ["The remaining notes are on the crystal's structure and ground state.", "The magnetic order is undecided, since the lowest states are too close to rank with confidence.", "Without a U, the gap in r²SCAN of a compound with moments on an open d shell can be several times too narrow.", "The ground state leaves out spin–orbit coupling, which is strong on Ru, and can change or remove the moments, and with them the order and any gap."]}, "run_times": {"this_property": ["The learned potential PET-OMat, first guess at the structure, which DFT may not use (8 atoms): 8 s on 4 vCPUs (AMD EPYC).", "The learned potential PET-OMat, screening and relaxations of candidate slabs, 3 runs (at most 96 atoms): from 86 s (1 face) to 7.7 min (14 faces) on 16 vCPUs (AMD EPYC), summing to 11 min.", "r²SCAN relaxation in a fixed cell, 7 runs (spin-polarised, cell with vacuum): from 53 s (24 atoms, 25 k-points, 6 steps) to 6.9 min (40 atoms, 56 k-points, 7 steps) on 16 vCPUs (Intel Xeon), summing to 21 min.", "r²SCAN single point, 11 runs (spin-polarised): from 22 s (8 atoms, 336 k-points) to 4.6 min (40 atoms, 121 k-points, cell with vacuum) on 16 vCPUs (Intel Xeon), summing to 19 min.", "r²SCAN single point (8 atoms, 312 k-points, spin-polarised): 55 s on 4 vCPUs (Intel Xeon).", "r²SCAN single point with band energies, 3 runs (spin-polarised, cell with vacuum): from 4.3 min (48 atoms, 24 k-points, bands at 29 k-points) to 9.8 min (40 atoms, 121 k-points, bands at 38 k-points) on 16 vCPUs (Intel Xeon), summing to 19 min.", "r²SCAN single point with band energies, 2 runs (8 atoms, bands at 1 k-point, spin-polarised): 9 s (81 k-points) and 18 s (6×6×6 k-mesh) on 4 vCPUs (Intel Xeon).", "HSE06 single point with band energies (8 atoms, 81 k-points, bands at 3 k-points, spin-polarised): 18 s on 16 vCPUs (Intel Xeon).", "HSE06 single point, 3 runs (spin-polarised, cell with vacuum): from 6.0 min (32 atoms, 12 k-points) to 12 min (40 atoms, 12 k-points) on 16 vCPUs (Intel Xeon), summing to 25 min.", "Together these used 25 vCPU-hours.", "These runs were for 3 cuts of its faces together."]}}